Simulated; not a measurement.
{"material": "amorphous Ge₂₈Te₄₈Se₂₄", "nominal_atomic_percent": {"Ge": 28.0, "Se": 24.0, "Te": 48.0}, "how_its_cells_were_made": "A learned potential (a NEP) cooled 6 melts of about 100 atoms (starting temperature 1200 K) at 0.7 K/ps, under 0.3 GPa, and another, PET-MAD, annealed them. VASP, in r²SCAN+rVV10 without spin, then relaxed each glass's atoms and volume at 0 K. The melts were cooled under a load, which was chosen to bring six trial glasses near their measured densities. So fast a quench leaves more disorder than a real glass has, and the composition may really crystallise or unmix.", "cell": "Number 1 of 6. One cell's values scatter about the glass's.", "atoms_in_the_cell": {"Ge": 28, "Se": 24, "Te": 48}, "structure": {"method": "A learned potential's quench, last relaxed in r²SCAN+rVV10 by our DFT code.", "cubic_cell_side_angstrom": 14.914, "positions_angstrom": {"Ge": [[12.78, 3.67, 3.53], [1.73, 0.77, 14.36], [14.13, 9.88, 3.92], [4.05, 0.54, 6.84], [12.17, 11.16, 6.54], [9.84, 5.3, 5.82], [14.11, 13.07, 0.96], [3.24, 8.57, 6.78], [10.99, 7.73, 8.14], [2.81, 11.05, 9.66], [6.91, 5.64, 13.06], [12.64, 2.46, 14.72], [5.37, 7.64, 0.98], [7.75, 0.21, 6.88], [5.49, 0.62, 0.13], [7.86, 7.45, 0.85], [7.05, 14.4, 2.92], [0.73, 6.77, 1.37], [7.22, 10.35, 2.36], [14.5, 9.49, 14.9], [10.16, 5.51, 11.38], [0.4, 3.79, 3.41], [0.66, 9.01, 10.21], [2.1, 7.06, 3.38], [4.16, 12.96, 12.62], [2.96, 5.74, 9.36], [9.51, 12.8, 8.92], [8.53, 11.93, 5.46]], "Se": [[9.31, 14.16, 5.33], [7.99, 11.43, 7.72], [5.3, 13.48, 1.31], [13.75, 8.15, 11.44], [11.62, 3.88, 1.43], [1.66, 7.98, 14.55], [2.7, 9.41, 11.38], [1.07, 5.56, 4.94], [3.53, 13.19, 10.3], [1.04, 4.41, 1.19], [14.16, 11.93, 5.45], [3.51, 1.88, 0.64], [11.63, 1.98, 4.71], [10.07, 9.23, 9.65], [0.37, 10.95, 2.0], [6.46, 11.44, 4.42], [8.77, 0.15, 9.03], [5.74, 13.83, 6.99], [1.46, 1.8, 12.25], [9.16, 7.44, 6.69], [8.09, 5.18, 0.16], [4.28, 10.41, 7.87], [0.52, 11.02, 8.97], [11.8, 12.8, 8.23]], "Te": [[13.13, 8.8, 7.18], [8.5, 7.64, 3.32], [3.99, 1.87, 9.09], [1.51, 5.63, 11.49], [8.21, 4.85, 3.88], [0.01, 3.54, 9.1], [2.98, 3.86, 13.02], [4.51, 6.12, 2.98], [7.39, 1.76, 1.35], [4.66, 10.06, 1.45], [1.28, 7.32, 8.1], [8.21, 7.23, 11.4], [13.68, 1.52, 7.7], [11.74, 6.11, 13.38], [14.57, 1.15, 1.05], [14.13, 13.85, 12.06], [2.05, 13.77, 6.6], [6.91, 10.78, 10.79], [10.9, 0.62, 13.98], [11.84, 0.37, 11.41], [0.37, 14.45, 8.69], [8.12, 12.54, 0.97], [4.08, 2.18, 4.79], [5.71, 0.12, 12.5], [12.24, 5.82, 4.93], [5.41, 6.52, 9.17], [10.49, 10.77, 1.05], [1.35, 1.54, 4.37], [12.55, 12.13, 13.76], [10.5, 10.48, 4.66], [11.91, 10.06, 11.46], [9.38, 3.7, 7.83], [5.06, 6.69, 6.41], [13.22, 7.58, 1.54], [4.6, 6.75, 13.52], [13.05, 14.73, 4.62], [5.55, 10.77, 13.16], [11.64, 5.38, 9.17], [13.42, 4.03, 12.74], [7.26, 2.62, 6.16], [9.3, 9.0, 14.13], [2.46, 3.67, 7.67], [9.28, 3.08, 11.81], [6.54, 3.44, 11.77], [2.06, 13.08, 14.26], [9.3, 12.11, 11.46], [11.89, 13.6, 2.38], [2.1, 9.45, 4.55]]}}, "density": {"method": "The volume that VASP's r²SCAN+rVV10 gave after the learned potential's quench.", "known_error": "It was about 4% under the measured density in 32 chalcogenide glasses and films.", "g_per_cm3": 5.03}, "thermal_conductivity": {"method": "Calculated by the harmonic theory of Allen and Feldman, in r²SCAN+rVV10 without spin, by our plane-wave PAW DFT code. That relaxed the cell's atoms again at its volume, to 0.003 eV/Å, and found its force constants by perturbation theory, at 300 eV and Γ. They were interpolated to 4×4×4 wavevectors, with the long-ranged forces of the Born charges. A mode's diffusivity sums its couplings to the others by the heat flux, and we gave that sum's delta function a Gaussian's standard deviation of 0.31 meV, which is four spacings of the lower half of the modes. The modes have Bose–Einstein statistics, and the structure is frozen at every temperature. Anharmonicity, the long free paths of sound waves, any electrons' heat and a film's interfaces are left out.", "known_error": "It usually reads low, and it failed its check on changes. For about 35 chalcogenide glasses and films at room temperature, it gave a median of about 0.75 of the measured value, and 0.6 to 1.15 for eight in ten. Most bulk selenides read about 0.7, as did Ge₂Sb₂Te₅, the best-measured film, while one laboratory's films and two Te-rich glasses mostly read high. It followed the changes among bulk Ge–Ga–Se glasses, but among like tellurides it did worse than assuming none. Other temperatures are unchecked, and many such glasses soften or crystallise below 600 K.", "at_300_k_w_per_m_k": 0.137, "along_x_y_and_z_at_300_k_w_per_m_k": [0.124, 0.151, 0.137], "by_temperature_w_per_m_k": {"100 K": 0.129, "150 K": 0.134, "200 K": 0.136, "250 K": 0.137, "300 K": 0.137, "400 K": 0.138, "500 K": 0.138, "600 K": 0.138}}, "dielectric_response": {"method": "Perturbation theory in r²SCAN+rVV10 by our DFT code, on one shifted k-point, with the ions' part from the harmonic modes at Γ. One soft mode can dominate that part in a cell.", "known_error": "These weren't checked against measurements, and defect levels in a quenched cell's gap can inflate them. In 99 chalcogenide cells the electronic constant was a median 6% above that of a method in VASP, and the static one 9%. In this cell, the program warned that the k-points may be too few for this response.", "electronic_dielectric_constant": 13.2, "static_dielectric_constant": 21.7, "mean_born_charges_e": {"Ge": 2.27, "Se": -1.73, "Te": -0.46}}, "run_times": ["r²SCAN+rVV10 relaxation, perturbation theory with a field and Allen–Feldman sums in our DFT code (100 atoms): 2,140 s on 16 vCPUs (AMD EPYC)."]}